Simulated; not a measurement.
{"fragment": "Al(N(CH3)2)Cl", "formula": "AlC2H6NCl", "face": "Al₃Ta(110)", "about": "Part of a network of reactions for the thermal atomic layer deposition of Al3Ta on itself. The slab was cut from the crystal at rev-vdW-DF2's lattice (a = 3.846, c = 8.550 Å), and is 8.1 Å thick, with its lowest 57% of atoms held and Al outermost. In rev-vdW-DF2 it had the lowest surface energy of 23 endings of 9 low-index faces that aren't polar, each in its smallest cell, at chemical potentials midway between those of the film's equilibria with its two neighbouring solids. In rev-vdW-DF2's tests of this slab with Cl, CO and an adatom, a finer k-mesh than the energies' moved an energy of adsorption by up to 0.01 eV (0.7%), a wider cell (where the site was the same) by 0.01 eV (0.6%), and more held layers by 0.04 eV (2.3%), where the percentages are of those energies' mean size.", "method": "Plane-wave PAW DFT. rev-vdW-DF2 made the structures and vibrations, from starts that learned potentials proposed, and r²SCAN+rVV10, optB88-vdW and RPBE are single points on those structures. optB88-vdW is close kin to rev-vdW-DF2, so their agreement shows little, and RPBE has no dispersion, so it binds large fragments too weakly. A star marks what is adsorbed. Each fragment is alone in its cell on a clean face, where a film that grows is crowded and rough. Energies are electronic, with no zero-point energy unless they say so. The slab is Al66Ta18, with its lowest 48 atoms held, in a cell of 1.40 nm² by 25 Å, with a dipole correction. Its k-mesh is 2×2 shifted for structures and 3×3 for energies, which are extrapolated from a Gaussian smearing of 0.2 eV. Each energy had a search for lower electronic states. rev-vdW-DF2's also tested for a magnet, and the other methods have spin only where it found one. Free molecules and solids were relaxed in rev-vdW-DF2 too, in cells and meshes of their own, and each method has one cutoff for them and the slab. Atoms count as bonded within 1.22 times the sum of their covalent radii plus 0.1 Å, and hollows of different stacking aren't told apart. Wavenumbers are with the slab held still, so by the reduced mass the stretch of a bond to one of its atoms is too low, by up to about half where that atom is much the lighter.", "search": "The learned potential PET-MAD relaxed 112 starts, which were made by docking it at random sites. It then tried 96 changes to the lowest. Another learned potential relaxed 144 more starts. DFT relaxed 3 of the proposed structures.", "known_errors": ["Against 9 binding energies of H, O and small molecules on Ru, Rh and Ir, derived from measurements, the mean absolute error was 0.33 eV (29% of the mean size) in rev-vdW-DF2, 0.49 (43%) in r²SCAN+rVV10, 0.33 (29%) in optB88-vdW and 0.29 (25%) in RPBE. In rev-vdW-DF2, all of them were too strong. RPBE's error is mostly that of NH₃ and two alkanes, which it binds too weakly or not at all. In rev-vdW-DF2, 7 differences between them of over 0.2 eV (0.61 on average) were 25% off, and 100% had the right sign. So rev-vdW-DF2 missed our pass mark (0.2 eV and 25%, with differences under 50% off and 85% right in sign). Trends between faces are barely tested. No measured case had a halogen, a precursor or a large ligand, or was on Mo or a compound.", "In all 26 whole reactions that were checked against tabulated enthalpies (of metal halides, carbonyls and RuO₄), all four methods put the way from the gaseous precursor to the film too far uphill, by a mean 1.6 to 1.9 eV a molecule (47% to 57% of the mean size). Their spread doesn't show this error, and how it's shared among the steps is unknown.", "A random 75 early fragments were searched again, about three times as hard and from another seed. In rev-vdW-DF2 that found a state over 0.1 eV lower (3% of a mean formation energy) in 6 of them, by at most 0.8 eV. The larger ones among them had had about 50 to 65 starts on PET-MAD, where later ones have 112."], "first_starts_that_became_something_else_on_PET-MAD": {"Al(N(CH3)2)* + Cl*": 2}, "formation_energy_eV": {"reaction": "Al(solid) + 2 CH4(g) + NH3(g) + HCl(g) → Al(N(CH3)2)Cl* + 3 H2(g)", "rev-vdW-DF2": -1.14, "r²SCAN+rVV10": -1.05, "optB88-vdW": -1.36, "RPBE": 0.2, "range": "1.56 eV, 166% of their mean size (0.31 eV without RPBE)", "signs": "differ, but only by RPBE's"}, "in_rev-vdW-DF2": {"bonded": "Al to 4 Al and 1 Ta; N to 1 Al", "bonds_to_the_slab_Å": {"Al1–Ta(s)": [2.64], "Al1–Al(s)": [2.77, 2.85, 3.07, 3.08], "N6–Al(s)": [2.03]}, "own_bonds_Å": {"Al1–N6": 1.95, "C2–N6": 1.48, "N6–C7": 1.48, "Al1–Cl11": 2.16}, "bader_charge_e": -0.38, "bader_charges_e": {"Al1": 1.34, "C2": 0.29, "N6": -1.51, "C7": 0.28, "Cl11": -0.83}, "work_function_eV": {"clean": 4.01, "with_it": 3.9}, "d_band_centre_of_the_bonded_atoms_when_clean_eV": 0.47, "largest_move_of_a_slab_atom_Å": 0.19, "poses_and_their_eV_above_it_on_the_structures_mesh": [["Al to 4 Al and 1 Ta; N to 1 Al", 0.0], ["Al to 5 Al; N to 1 Al", 0.63]], "structure_Å": "Al1 0.00 0.00 1.40; C2 0.58 -2.40 2.97; H3 0.32 -1.95 3.94; H4 1.28 -3.24 3.13; H5 -0.34 -2.80 2.51; N6 1.20 -1.39 2.08; C7 2.41 -0.84 2.74; H8 2.88 -0.07 2.10; H9 3.15 -1.64 2.91; H10 2.15 -0.39 3.71; Cl11 -0.98 0.89 3.10; Ta(s) -0.02 0.18 -1.23; Al(s) 1.43 -2.01 0.16; Al(s) -1.40 2.35 -0.02; Al(s) -1.42 -2.00 -0.06; Al(s) 1.38 2.35 -0.01"}, "run_times": ["a search for a fragment's poses with the learned potential PET-MAD (95 atoms): 732 s on 16 vCPUs (AMD EPYC).", "relaxations with a learned potential, and not DFT (95 atoms): 27 s on one shared H100.", "rev-vdW-DF2 relaxation of a slab, 4 runs (84 to 95 atoms): 35 to 150 s each on 16 vCPUs (AMD EPYC).", "rev-vdW-DF2 single point on a slab, with a search for lower electronic states, 3 runs (84 to 95 atoms): 18 to 240 s each on 16 vCPUs (AMD EPYC).", "r²SCAN+rVV10 single point on a slab, with a search for lower electronic states, 2 runs (84 to 95 atoms): 126 s each on 16 vCPUs (AMD EPYC).", "optB88-vdW single point on a slab, with a search for lower electronic states, 2 runs (84 to 95 atoms): 29 to 53 s each on 16 vCPUs (AMD EPYC).", "RPBE single point on a slab, with a search for lower electronic states, 2 runs (84 to 95 atoms): 28 to 41 s each on 16 vCPUs (AMD EPYC).", "rev-vdW-DF2 force constants of an adsorbate by finite differences in the DFT code, 2 runs (95 atoms): 403 to 1,533 s each on 16 vCPUs (AMD EPYC, Intel Xeon)."]}